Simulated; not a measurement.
{"formula": "KLi3GeS4", "space_group": "P-1", "property": "relaxed structure and formation energy", "method": {"name": "r²SCAN", "program": "dft", "known_error": "On compounds other than oxides and halides in our tests, it missed measured formation enthalpies by 0.06 eV per atom and volumes by 1.6% on average. Its competing phases and elements may have used any of our builds. Put on one zero, their energies agreed within 0.13 meV per atom in nine of ten, but about one magnetic run in fifty ended in another state."}, "notes": ["A learned potential took the relaxation's first steps, and DFT finished it. No distortion of lower symmetry was looked for, except any that an order of spins or orbitals brings, so the crystal may be unstable against one.", "The hull is built from a list of measured and predicted phases of these elements, in the same method. Most of those were relaxed by a learned potential and then loosely by DFT, which in a few left the potential's cell as it was.", "A label such as K1 counts that element's sites, in the structure's order.", "The formation energy is relative to bcc K, bcc Li, diamond Ge and orthorhombic S₈.", "The gap in r²SCAN is typically 20 to 30% too narrow, by our tests."], "caution": "Some of these results are doubtful; see the notes after them.", "structure": {"cell": {"a": 7.321, "b": 9.129, "c": 11.966, "alpha": 83.79, "beta": 77.96, "gamma": 80.81}, "sites": [["K", "2i", 0.018, 0.1243, 0.1325], ["K", "2i", 0.0352, 0.3583, 0.3751], ["Li", "2i", 0.1523, 0.4535, 0.9026], ["Li", "2i", 0.1684, 0.1781, 0.6495], ["Li", "2i", 0.319, 0.8849, 0.401], ["Li", "2i", 0.4241, 0.0425, 0.8793], ["Li", "2i", 0.4493, 0.5432, 0.3836], ["Li", "2i", 0.485, 0.3184, 0.1166], ["Ge", "2i", 0.1615, 0.7004, 0.1535], ["Ge", "2i", 0.4287, 0.7917, 0.6406], ["S", "2i", 0.1348, 0.2031, 0.8581], ["S", "2i", 0.1663, 0.6947, 0.3388], ["S", "2i", 0.1773, 0.9307, 0.5971], ["S", "2i", 0.19, 0.4721, 0.0982], ["S", "2i", 0.3384, 0.5994, 0.7581], ["S", "2i", 0.3612, 0.837, 0.0411], ["S", "2i", 0.3959, 0.311, 0.5154], ["S", "2i", 0.3937, 0.1009, 0.2726]], "relaxed_in": "r²SCAN", "before_relaxation": {"source": "a guess, made by putting other elements into another crystal's structure, and relaxing or resizing it with learned potentials", "space_group": "P-1", "cell": {"a": 7.226, "b": 9.188, "c": 12.071, "alpha": 85.15, "beta": 77.25, "gamma": 80.52}, "sites": [["K", "2i", 0.0067, 0.1265, 0.1277], ["K", "2i", 0.0204, 0.3755, 0.3715], ["Li", "2i", 0.1554, 0.4541, 0.9033], ["Li", "2i", 0.1847, 0.1772, 0.6485], ["Li", "2i", 0.2297, 0.9327, 0.3969], ["Li", "2i", 0.4387, 0.0439, 0.8755], ["Li", "2i", 0.4503, 0.5572, 0.3805], ["Li", "2i", 0.485, 0.3207, 0.1171], ["Ge", "2i", 0.1565, 0.7056, 0.1522], ["Ge", "2i", 0.4407, 0.7824, 0.6377], ["S", "2i", 0.1473, 0.2036, 0.8557], ["S", "2i", 0.1652, 0.7059, 0.3347], ["S", "2i", 0.1844, 0.9277, 0.5993], ["S", "2i", 0.1918, 0.477, 0.0961], ["S", "2i", 0.3338, 0.6018, 0.7582], ["S", "2i", 0.3494, 0.8442, 0.0372], ["S", "2i", 0.3708, 0.3318, 0.5099], ["S", "2i", 0.3819, 0.1134, 0.2713]]}}, "values": {"formation_energy_eV_per_atom": -1.238, "energy_above_hull_meV_per_atom": 1, "cohesive_energy_eV_per_atom": 3.6, "band_gap_eV": 3.21, "gap_is_direct": false, "least_direct_gap_eV": 3.26, "density_g_per_cm3": 2.25, "volume_Å3_per_atom": 21.38, "magnetic_order": "none", "dimensions_of_bonding": 3, "is_polar": false, "nearest_neighbours_Å": {"Ge–S": 2.19, "Li–S": 2.39, "K–S": 3.22}, "neighbours": {"K1": "8 S at 3.25 to 3.75 Å [KS₈ cube]", "K2": "7 S at 3.22 to 3.45 Å [1 more S at 4.11 Å]", "Li1, Li2, Li4 and Li5": "4 S at 2.39 to 2.57 Å [LiS₄, with angles of 89 to 122°]", "Li3": "4 S (3 at 2.41 to 2.46 and 1 at 2.80 Å) [LiS₄, with angles of 88 to 121°]", "Li6": "4 S (2 at 2.42, 1 at 2.45 and 1 at 2.64 Å) [LiS₄, with angles of 89 to 122°]", "Ge1 and Ge2": "4 S at 2.19 to 2.24 Å [GeS₄ tetrahedron, angles 104 to 117°]", "S1, S2, S4, S5 and S8": "1 Ge at 2.22 to 2.23 Å, 3 Li at 2.39 to 2.64 Å and 2 K at 3.25 to 3.55 Å", "S3": "1 Ge at 2.19 Å, 2 Li at 2.40 and 2.41 Å and 2 K at 3.22 and 3.27 Å", "S6": "1 Ge at 2.21 Å, 3 Li (2 at 2.45 and 1 at 2.57 Å) and 2 K at 3.43 and 3.75 Å", "S7": "1 Ge at 2.24 Å, 4 Li (2 at 2.43, 1 at 2.53 and 1 at 2.80 Å) and 1 K at 3.36 Å"}, "shortest_distances_of_other_pairs_Å": {"Li–Li": 2.96, "Li–Ge": 3.07, "K–Li": 3.72, "K–K": 3.82, "K–Ge": 3.82}, "lowest_mixture_of_other_formulas": [{"formula": "Li4GeS4", "space_group": "Pnma", "share_of_atoms": 0.5, "formation_energy_eV_per_atom": -1.211, "structure_is_from": "the Materials Project"}, {"formula": "K2Li2GeS4", "space_group": "P2/c", "share_of_atoms": 0.5, "formation_energy_eV_per_atom": -1.266, "structure_is_from": "our own calculations"}], "energy_above_that_mixture_meV_per_atom": 1}, "notes_on_the_results": {"notes": ["The crystal's relaxation moved far from the starting structure.", "Through its 4 S, each Li shares edges with 0 to 2 Li and 0 to 1 Ge, and corners with 4 to 8 Li (Li–S–Li 88 to 174°) and 2 to 4 Ge. Through its 4 S, Ge1 shares edges with 2 Li, and corners with 8 Li. Through its 4 S, Ge2 shares edges with 3 Li, and corners with 6 Li. That count leaves out K.", "No moments survive from a start with parallel spins.", "The band gap is indirect, from a point near k = (0.11, 0.29, 0.43) to Γ. At their nearest, the two edges' k-points lie 0.29 Å⁻¹ apart. The least direct gap lies at Γ. Here k is in the reciprocal axes of the conventional cell."]}, "run_times": {"relaxation_and_ground_state": ["The learned potential PET-MAD, first guess at the structure, which DFT may not use (36 atoms): 12 s on 4 vCPUs (AMD EPYC).", "r²SCAN single point, 2 runs (36 atoms): 25 s (18 k-points, spin-polarised) and 35 s (60 k-points) on 16 vCPUs (Intel Xeon).", "r²SCAN relaxation (36 atoms, 18 k-points, 10 steps): 28 s on 16 vCPUs (Intel Xeon).", "r²SCAN single point with band energies, 3 runs (36 atoms, 18 k-points): from 19 s (bands at 67 k-points) to 27 s (bands at 30 k-points) on 16 vCPUs, summing to 67 s.", "Together these used 42 vCPU-minutes."]}}